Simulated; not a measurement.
{"title": "The residual resistivity of Cu (fcc) with Pt on sites of Cu, 12.0 for each 100 of all its sites", "composition, at.%": {"Cu": 88.0, "Pt": 12.0}, "the perfect crystal": "Cu (fcc), Fm-3m (225)", "series": ["The residual resistivity of Cu (fcc) with Pt on sites of Cu", "The residual resistivity of Cu (fcc) with defects, about 12 for each 100 of all the crystal's sites", "The residual resistivity of metals with Pt on sites of the host, about 12 for each 100 of all the crystal's sites"], "method": "The Kubo–Greenwood formula, summed by our own script on the levels and velocities of plane-wave PAW DFT in VASP 6.6.1, in r²SCAN, PBEsol and LDA, all on structures that PBEsol relaxed at 400 eV on 2×2×2 k-points. Each method has one self-consistent run on each cell, on 8 other inequivalent k-points, at 400 eV, with a Gaussian smearing of 0.1 eV and the PBE PAW datasets Cu and Pt. The runs have no spin, and no moments were tried. A periodic cell conducts perfectly by itself, so each one's conductivity, as a mean over directions, was summed with an added scattering rate η of 0.1 to 0.5 eV (a Lorentzian's half width), and fitted to 1/(ρ + aη) + cη. The result is the cells' mean ρ, and the extrapolation is our own. The atoms are at rest, so it leaves out phonons, as well as grain boundaries, surfaces, spin–orbit coupling and localisation beyond the cell.", "structures found by": "Three supercells of different shapes each had 208 Cu sites. In each, 25 random Cu atoms were replaced by Pt. Each cell was shaken and relaxed on the learned potential PET-MAD, and PBEsol then relaxed its atoms and its cell. The disorder is frozen in, and wasn't annealed. We didn't calculate whether the crystal would hold so much, or would hold it in this form, so a real film may instead have other defects, clusters or a second phase.", "our tests": "We compared about 680 of our results with about 3 defects for each 100 sites, in PBEsol, with the dilute limit by another method and program, which they needn't match exactly. In hosts with ample carriers, about 530 defects with no spin gave a median of 0.99 times that limit, with four fifths between 0.78 and 1.22 times, and all between 0.3 and 2.5. Another 70 weak scatterers, whose limit is under 5 µΩ·cm, gave 0.8 to 2.3 times, and 34 that were run with spin 0.2 to 1.9. In semimetals and other hosts with few carriers, 46 gave 0.1 to 3.3 times. That leaves out the cases that we call unresolved and ten whose guests lay in another place, and no larger amount was compared. The functionals share these errors, so their spread is no bound on them.", "lab check": "This method narrowly passed its lab check on crystals. r²SCAN (or PBEsol, for three with moments) was off by a factor of 1.32 on average, where our limit for passing is 1.35, against the measured residual resistivities of 21 crystals with 2 to 26% of vacancies or solutes. It gave 0.6 to 1.3 times the measured value, but 3.5 times for one nitride whose perfect crystal is unstable. It put in the right order all ten pairs that differ only in amount, and whose measured values differ by over 20%. None had interstitials or exchanged atoms, and none was of NiAl, TiN, Ru, Mo, Rh or Ir.", "doubts": ["Spin–orbit coupling, which these values lack, raised the resistivity of a lone defect of their sort by 16% in our other runs."], "results": {"r²SCAN": {"the residual resistivity, in µΩ·cm": 16.6, "the same from each cell alone, µΩ·cm": [16.5, 17.3, 16.0], "the same from η of 0.2 to 0.6 eV, µΩ·cm": 17.7, "the same for the perfect crystal, which should give zero, µΩ·cm": 0.0, "states at the Fermi level, per eV and atom": 0.3, "the perfect crystal's states there": 0.29}, "PBEsol": {"the residual resistivity, in µΩ·cm": 17.2, "the same from each cell alone, µΩ·cm": [17.3, 17.6, 16.6], "the same from η of 0.2 to 0.6 eV, µΩ·cm": 18.3, "the same for the perfect crystal, which should give zero, µΩ·cm": 0.0, "states at the Fermi level, per eV and atom": 0.31, "the perfect crystal's states there": 0.31}, "LDA": {"the residual resistivity, in µΩ·cm": 17.3, "the same from each cell alone, µΩ·cm": [17.2, 17.8, 16.9], "the same from η of 0.2 to 0.6 eV, µΩ·cm": 18.5, "the same for the perfect crystal, which should give zero, µΩ·cm": 0.0, "states at the Fermi level, per eV and atom": 0.31, "the perfect crystal's states there": 0.31}}, "the methods' range, as % of their mean": 4, "the resistivity over the number of defects for each 100 of all the sites, µΩ·cm": {"r²SCAN": 1.4, "PBEsol": 1.4, "LDA": 1.4}, "each element's rough share of the states at the Fermi level within the atoms' spheres, in r²SCAN, %": {"Cu": 77, "Pt": 23}, "the relaxed cells, in PBEsol": {"density, g/cm³": 11.2, "the perfect crystal's density, g/cm³": 9.37, "swelling over the perfect crystal with as many sites, % by volume (unsure by 0.5 points or more)": 4.9, "the largest principal strain of any cell against the perfect crystal, at equal volumes, % (unsure by up to 2 points)": 0.5, "rms move of the atoms from their sites, Å": 0.06, "shortest and typical distance from an atom of the first element to the nearest of the second, Å": {"Pt–Pt": [2.6, 2.68], "Pt–Cu": [2.5, 2.54], "Cu–Cu": [2.45, 2.5]}}, "the first cell": {"vectors, Å": [[3.605, -9.088, 9.042], [3.603, -7.264, -10.842], [12.599, 5.445, -0.001]], "atoms, Å": [["Cu", 16.19, -3.66, -9.04], ["Cu", 16.16, -5.51, -7.24], ["Cu", 16.17, -7.3, -5.42], ["Cu", 14.36, -10.84, -3.62], ["Cu", 16.18, -9.04, -3.61], ["Cu", 18.03, -7.28, -3.59], ["Cu", 16.2, -10.87, -1.84], ["Cu", 10.79, -5.5, -9.02], ["Cu", 12.61, -3.66, -9.01], ["Cu", 14.4, -1.82, -9.0], ["Cu", 9.02, -9.1, -7.23], ["Cu", 10.81, -7.29, -7.22], ["Cu", 12.63, -5.49, -7.2], ["Cu", 14.39, -3.66, -7.22], ["Cu", 9.03, -10.89, -5.43], ["Cu", 10.8, -9.09, -5.44], ["Cu", 12.6, -7.29, -5.43], ["Cu", 14.4, -5.48, -5.42], ["Cu", 16.14, -3.67, -5.42], ["Cu", 9.04, -12.7, -3.61], ["Cu", 10.8, -10.87, -3.63], ["Cu", 12.58, -9.07, -3.63], ["Cu", 14.38, -7.29, -3.64], ["Cu", 16.18, -5.48, -3.61], ["Cu", 9.0, -14.53, -1.81], ["Cu", 10.83, -12.69, -1.83], ["Cu", 12.56, -10.85, -1.83], ["Cu", 14.39, -9.04, -1.84], ["Cu", 16.2, -7.26, -1.79], ["Cu", 16.22, -9.04, 0.03], ["Cu", 18.01, -7.23, 0.03], ["Cu", 5.38, -7.26, -9.07], ["Cu", 8.99, -3.61, -9.02], ["Cu", 7.26, -7.3, -7.22], ["Cu", 9.02, -5.5, -7.17], ["Cu", 12.64, -1.81, -7.21], ["Cu", 14.39, -0.02, -7.25], ["Cu", 7.26, -9.11, -5.41], ["Cu", 9.03, -7.3, -5.42], ["Cu", 10.82, -5.52, -5.39], ["Cu", 12.65, -3.66, -5.4], ["Cu", 14.39, -1.84, -5.43], ["Cu", 7.26, -10.92, -3.61], ["Cu", 9.05, -9.08, -3.64], ["Cu", 10.81, -7.29, -3.62], ["Cu", 12.59, -5.49, -3.64], ["Cu", 14.39, -3.64, -3.63], ["Cu", 7.23, -12.67, -1.82], ["Cu", 9.06, -10.88, -1.83], ["Cu", 10.8, -9.06, -1.8], ["Cu", 12.57, -7.3, -1.8], ["Cu", 16.2, -3.65, -1.82], ["Cu", 7.21, -14.54, 0.04], ["Cu", 10.83, -10.85, 0.01], ["Cu", 12.57, -9.04, 0.02], ["Cu", 14.39, -7.28, 0.03], ["Cu", 16.21, -5.45, 0.02], ["Cu", 12.57, -10.9, 1.83], ["Cu", 14.44, -9.03, 1.82], ["Cu", 16.19, -7.24, 1.78], ["Cu", 3.55, -7.27, -7.25], ["Cu", 5.38, -5.44, -7.22], ["Cu", 7.22, -3.62, -7.18], ["Cu", 7.23, -5.45, -5.43], ["Cu", 8.99, -3.65, -5.38], ["Cu", 10.85, -1.82, -5.39], ["Cu", 12.6, -0.02, -5.43], ["Cu", 5.37, -9.11, -3.59], ["Cu", 7.25, -7.27, -3.63], ["Cu", 9.03, -5.5, -3.65], ["Cu", 10.86, -3.67, -3.66], ["Cu", 12.62, -1.83, -3.62], ["Cu", 14.37, -0.03, -3.61], ["Cu", 5.39, -10.91, -1.8], ["Cu", 9.04, -7.25, -1.8], ["Cu", 10.86, -5.52, -1.81], ["Cu", 12.57, -3.64, -1.81], ["Cu", 14.34, -1.85, -1.83], ["Cu", 7.18, -10.88, 0.03], ["Cu", 9.03, -9.07, 0.03], ["Cu", 10.8, -7.27, 0.02], ["Cu", 12.57, -5.47, 0.04], ["Cu", 14.35, -3.64, 0.03], ["Cu", 7.2, -12.7, 1.81], ["Cu", 9.01, -10.86, 1.84], ["Cu", 10.78, -9.07, 1.8], ["Cu", 12.6, -7.24, 1.8], ["Cu", 14.4, -5.45, 1.8], ["Cu", 16.19, -3.65, 1.82], ["Cu", 14.45, -7.24, 3.6], ["Cu", 16.18, -5.44, 3.58], ["Cu", 3.57, -5.46, -5.45], ["Cu", 5.39, -3.6, -5.44], ["Cu", 7.18, -1.83, -5.42], ["Cu", 3.53, -7.29, -3.6], ["Cu", 7.21, -3.64, -3.65], ["Cu", 9.05, -1.84, -3.65], ["Cu", 10.89, 0.01, -3.64], ["Cu", 12.61, 1.82, -3.6], ["Cu", 5.39, -7.28, -1.79], ["Cu", 7.22, -5.5, -1.77], ["Cu", 10.88, -1.83, -1.83], ["Cu", 12.62, -0.02, -1.8], ["Cu", 5.4, -9.1, 0.03], ["Cu", 7.22, -7.26, 0.03], ["Cu", 9.02, -5.49, 0.04], ["Cu", 10.85, -3.67, 0.05], ["Cu", 12.59, -1.83, 0.02], ["Cu", 14.35, -0.01, 0.0], ["Cu", 5.4, -10.87, 1.79], ["Cu", 7.21, -9.08, 1.8], ["Cu", 8.99, -7.27, 1.81], ["Cu", 10.8, -5.46, 1.83], ["Cu", 12.6, -3.64, 1.82], ["Cu", 14.37, -1.82, 1.83], ["Cu", 7.21, -10.88, 3.6], ["Cu", 8.97, -9.11, 3.58], ["Cu", 10.78, -7.27, 3.57], ["Cu", 12.64, -5.45, 3.57], ["Cu", 14.42, -3.62, 3.56], ["Cu", 12.67, -7.23, 5.39], ["Cu", 14.44, -5.47, 5.41], ["Cu", 3.56, -3.6, -3.6], ["Cu", 5.34, -1.8, -3.65], ["Cu", 7.17, 0.01, -3.66], ["Cu", 3.51, -5.47, -1.8], ["Cu", 10.89, 1.84, -1.83], ["Cu", 12.66, 3.63, -1.81], ["Cu", 5.41, -5.47, 0.05], ["Cu", 7.22, -3.67, 0.06], ["Cu", 10.87, 0.02, 0.03], ["Cu", 12.63, 1.79, 0.01], ["Cu", 5.42, -7.27, 1.82], ["Cu", 7.2, -5.46, 1.81], ["Cu", 9.01, -3.67, 1.86], ["Cu", 10.85, -1.82, 1.87], ["Cu", 12.6, -0.01, 1.82], ["Cu", 5.42, -9.08, 3.57], ["Cu", 7.16, -7.27, 3.56], ["Cu", 8.96, -5.44, 3.58], ["Cu", 10.79, -3.61, 3.59], ["Cu", 12.61, -1.78, 3.6], ["Cu", 14.41, -0.03, 3.58], ["Cu", 5.41, -10.91, 5.44], ["Cu", 7.13, -9.13, 5.42], ["Cu", 14.45, -1.74, 5.42], ["Cu", 10.77, -7.31, 7.22], ["Cu", 12.63, -5.48, 7.2], ["Cu", 14.44, -3.62, 7.24], ["Cu", 1.78, -3.65, -1.79], ["Cu", 3.53, -1.8, -1.78], ["Cu", 5.31, -0.01, -1.79], ["Cu", 3.54, -3.65, 0.05], ["Cu", 5.37, -1.78, 0.06], ["Cu", 7.19, 0.03, 0.04], ["Cu", 9.01, 1.79, 0.04], ["Cu", 3.61, -5.44, 1.83], ["Cu", 5.41, -3.64, 1.81], ["Cu", 7.19, -1.83, 1.85], ["Cu", 9.01, 0.02, 1.87], ["Cu", 10.81, 1.78, 1.85], ["Cu", 3.63, -7.23, 3.58], ["Cu", 5.42, -5.44, 3.59], ["Cu", 7.19, -3.64, 3.6], ["Cu", 8.99, -1.82, 3.61], ["Cu", 10.79, -0.01, 3.63], ["Cu", 5.45, -7.23, 5.41], ["Cu", 7.16, -5.41, 5.41], ["Cu", 8.95, -3.6, 5.4], ["Cu", 10.76, -1.79, 5.41], ["Cu", 5.43, -9.08, 7.27], ["Cu", 7.15, -7.27, 7.26], ["Cu", 8.92, -5.42, 7.22], ["Cu", 1.79, -1.83, 0.03], ["Cu", 3.57, -0.03, 0.0], ["Cu", 5.38, 1.77, -0.03], ["Cu", 1.79, -3.7, 1.77], ["Cu", 3.63, -1.84, 1.78], ["Cu", 5.43, -0.04, 1.84], ["Cu", 3.65, -3.67, 3.59], ["Cu", 3.68, -5.46, 5.41], ["Cu", 3.67, -7.22, 7.23], ["Cu", 0.04, 0.0, 0.0], ["Pt", 14.38, -12.75, -1.85], ["Pt", 18.03, -9.06, -1.78], ["Pt", 14.4, -10.81, 0.01], ["Pt", 7.25, -5.49, -9.02], ["Pt", 5.41, -9.13, -7.33], ["Pt", 10.81, -3.68, -7.16], ["Pt", 5.41, -10.97, -5.39], ["Pt", 14.37, -5.47, -1.8], ["Pt", 8.99, -12.66, 0.02], ["Pt", 5.39, -7.3, -5.43], ["Pt", 7.23, -9.08, -1.8], ["Pt", 12.63, -9.08, 3.61], ["Pt", 5.37, -5.45, -3.61], ["Pt", 9.08, -3.72, -1.83], ["Pt", 16.24, -3.61, 5.41], ["Pt", 17.99, -7.27, 3.6], ["Pt", 5.32, -3.63, -1.72], ["Pt", 7.16, -1.77, -1.82], ["Pt", 9.09, 0.07, -1.84], ["Pt", 3.57, -7.28, 0.01], ["Pt", 9.06, -1.82, 0.1], ["Pt", 8.9, -7.31, 5.4], ["Pt", 10.78, -5.45, 5.4], ["Pt", 12.65, -3.57, 5.41], ["Pt", 10.82, 3.62, 0.01]]}, "run_times": ["relaxations with the learned potential PET-MAD, and not DFT, 4 runs (208 atoms): 36 to 45 s each on 4 vCPUs (AMD EPYC, Intel Xeon).", "PBEsol relaxation, in VASP, 4 runs (208 atoms): 903 to 3,392 s each on 32 vCPUs (AMD EPYC, Intel Xeon).", "r²SCAN single point with optical matrix elements, in VASP, 6 runs (208 atoms): 2,275 to 5,802 s each on 32 vCPUs (AMD EPYC, Intel Xeon).", "PBEsol single point with optical matrix elements, in VASP, 6 runs (208 atoms): 2,152 to 4,188 s each on 32 vCPUs (AMD EPYC, Intel Xeon).", "LDA single point with optical matrix elements, in VASP, 6 runs (208 atoms): 2,284 to 4,207 s each on 32 vCPUs (AMD EPYC, Intel Xeon)."]}